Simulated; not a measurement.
{"what": "Modifying a surface, as before an etch: added N, on bare Cu(111)", "coverage": "12 N atoms in the cell, which is 18.2 per nm², or 1 for each (1×1) cell of the unreconstructed face", "series": "The coverage changes, through 1, 3, 4, 6, 9 and 12 in the cell.", "method": "Plane-wave PAW DFT in our DFT code, with a smooth cutoff centred on 570 eV, a shifted 4×4 mesh, a dipole correction, and Gaussian smearing of 0.2 eV, extrapolated to zero. Slabs and gases were relaxed in r²SCAN+rVV10. RPBE and rev-vdW-DF2 are single points on the r²SCAN+rVV10 structures and lattice, and of those only rev-vdW-DF2 has dispersion. The cell keeps the untreated lattice, so a modified layer can be strained. Energies have no zero-point, thermal or spin–orbit terms, and none is a barrier. Each slab's energy had a search for lower electronic states, spin-polarised ones included. Each gas is the lowest of a few shapes, in each functional's own lowest spin, which needn't be the measured ground state.", "starting_surface": "Cu₆₀, over 65.9 Å². The slab was cut from the bulk crystal, with 5 atomic layers. The lowest 2 are held at the bulk's places.", "search": "Basin hopping with short anneals, on the learned potentials PET-MAD-XS and PET-MAD-S (1.6), which have no spin, tried 21,528 structures, with the added atoms on the surface, in its bonds and beneath it. From the lowest, 200 more were tried on another learned potential. In at least one round the lowest there didn't count, as part of its layer had come off or stood too high. The lowest structures on like materials, at a lower coverage (repeated at other sites) and with other added elements were also tried here, first on a learned potential. The surface's own atoms could move, but none was added or lost. A structure didn't count if a molecule had come off, if two like added atoms had bonded, if one lay among the held atoms, or if it stood over 6 Å above the starting top. DFT calculated 18 of them and relaxed 8, with PET-MAD-S choosing the optimiser's steps. DFT ranked them without spin, apart from the few that had a search for lower states, and then tried 17 of the others again with spin. The lowest in this cell needn't be the real surface's form, nor one that it can reach.", "known_errors": "This kind's check against measurements passed for structures, and missed for energies and levels. In r²SCAN+rVV10, 25 bond lengths of adatoms on metals, Si and Ge were off by a mean 1.3% (0.03 Å), and the commonest site was right in all 30 layers, though for I on Ni(100) the lowest structure was a rebuilt one, and not the measured overlayer. It overbound H, O, Cl and I on metals by a mean 12% of the bond to the free atom (0.41 eV in 14 cases, against a mark of 8%), and by 28% in the four with a halogen. On those 14, rev-vdW-DF2 erred by 12% and RPBE by 5%. They take the lowest calculated coverage, which can be below the measured one. In r²SCAN+rVV10, eight changes of a work function, ionisation energy or electron affinity were off by a mean 38% (0.51 eV, against a mark of 25%), and 11 of 12 measured signs were right. The largest error was 87% (2.6 eV), for O on diamond, where the search found a rebuilt layer that the real surface needn't have. Against nine measured enthalpies of reactions among main-group gases, the bare electronic energies were off by a mean 2% (0.16 eV) in r²SCAN+rVV10, 8% in RPBE, 5% in rev-vdW-DF2 and 2% in HSE06. Against four of tungsten's fluorides, which also lack spin–orbit coupling, r²SCAN+rVV10 overbound by a mean 7% (0.9 eV). Removal energies haven't been checked against measurements, and aren't etch rates. They can jump by several eV between coverages, with how well the hole heals. Of about 1,600 whose remaining atoms another calculation also reached, a fifth were over 10% lower with the rest in its lowest known form. RPBE's removal energies can be far below the others'. In one test each on Si, TiN and HfO₂, relaxing the slabs in RPBE at its own volume raised them by 1, 5 and 19% (up to 0.65 eV), which closed under a fifth of that difference. A second search, twice as hard and from another seed, ended over 0.05 eV a cell above or below the first in 3 of 78 plain overlayers, and in 33 of 76 rebuilt layers. Those 33 differed by a median 3% of the mean reaction energy (0.04 eV), and four by over 10%. On the same structures and one k-point, VASP differed from our DFT code by a mean 0.7% in both 173 reaction energies (0.01 eV) and 100 removal energies (0.03 eV). Lower structures can still have been missed. A rebuilt layer's shift of levels depends on the structure that its search ended in, which all the methods share. In 76 such layers a second search moved it by a mean 22% (0.24 eV) in r²SCAN+rVV10, and by up to 2 eV, with a change of sign. It moved 78 plain overlayers' shifts by a mean 4%, and seven of those by 0.05 to 0.5 eV.", "lowest_structure_in_r²SCAN+rVV10": "Back bonds broken in the cell: 66. Added atoms that lie beneath a neighbour: 8. Atoms other than H, N, O, S and halogens that lie over 1.2 Å from the starting places that they best match: 14 Cu (up to 4.7 Å; 7 lifted by over 1.5 Å, and at most 4.6). With so many moved, another matching of the atoms could give far fewer broken and new bonds. New bonds among the surface's own atoms: 11 Cu–Cu.", "reaction_energies_eV (negative is downhill)": [{"reaction": "1/2 N₂(g) → N(surface)", "mean_from_the_starting_surface": {"r²SCAN+rVV10": 1.06, "RPBE": 1.6, "rev-vdW-DF2": 1.17}, "methods_on_its_sign": "they agree", "mean_from_9_to_12_in_the_cell": {"r²SCAN+rVV10": 1.35, "RPBE": 1.85, "rev-vdW-DF2": 1.35}}, {"reaction": "N(g) → N(surface)", "mean_from_the_starting_surface": {"r²SCAN+rVV10": -3.73, "RPBE": -3.45, "rev-vdW-DF2": -3.99}, "methods_on_its_sign": "they agree"}, {"reaction": "NH₃(g) → N(surface) + 3/2 H₂(g)", "mean_from_the_starting_surface": {"r²SCAN+rVV10": 2.06, "RPBE": 2.41, "rev-vdW-DF2": 2.01}, "methods_on_its_sign": "they agree"}], "taking_off_an_atom": {"about": "The energy to take one atom of the surface into the gas, alone or with ligands from within 5 Å. PET-MAD-S ranked up to 12 unlike atoms that have enough within that reach, mostly with only their own and the nearest others, and DFT relaxed what the easiest of those left behind. That had no further search, so each value is an upper bound on its reaction's energy in this cell. A lone atom was taken from a modified site. Bonds and moves are net changes, since a like atom can drop into the hole. Only these products were tried.", "from_this_surface": [{"leaves_as": "Cu(g)", "its_unpaired_electrons_in_r²SCAN+rVV10": 1, "energy_eV": {"r²SCAN+rVV10": 3.98, "RPBE": 2.6, "rev-vdW-DF2": 3.35}, "methods_on_the_sign": "they agree", "bonds_cut": {"Cu–Cu": 6, "Cu–N": 1}, "net_bonds_gained_by_the_rest": {"Cu–Cu": -1}, "atoms_tried": 12, "largest_move_of_the_rest_Å": 0.31}], "from_the_starting_surface": [{"leaves_as": "Cu(g)", "its_unpaired_electrons_in_r²SCAN+rVV10": 1, "energy_eV": {"r²SCAN+rVV10": 5.08, "RPBE": 3.77, "rev-vdW-DF2": 4.41}, "methods_on_the_sign": "they agree", "bonds_cut": {"Cu–Cu": 9}, "atoms_tried": 1, "largest_move_of_the_rest_Å": 0.04}]}, "the_modified_layer": {"about": "All in r²SCAN+rVV10, as means over each group. For the surface's own atoms, two numbers are the values before and after the modification. Bonds are judged by distance. A back bond joins two of the starting surface's atoms, other than H and terminal groups, and counts as broken once it's 25% longer or another atom has gone into it. ICOHP (more negative for a stronger covalent bond, and not a bond energy) and the bond order ICOBI come from our DFT code's own, still provisional projection, and compare only between bonds of the same elements. Bader's charges are left out where their basins are in doubt. Löwdin's depend on the projection, and show only trends.", "added_atoms": [{"atoms": "6 N, bonded to 5 Cu, with at least one of those over 0.6 Å above it", "height_over_those_Å": 0.06, "Bader_charge_e": -1.24, "Löwdin_charge_e": -1.27, "N–Cu": {"length_Å": 1.914, "range_Å": [1.85, 2.16], "ICOHP_eV": -2.78, "ICOBI": 0.35}}, {"atoms": "3 N, bonded to 5 Cu", "height_over_those_Å": 0.42, "Bader_charge_e": -1.26, "Löwdin_charge_e": -1.26, "N–Cu": {"length_Å": 1.938, "range_Å": [1.84, 2.25], "ICOHP_eV": -2.79, "ICOBI": 0.39}}, {"atoms": "2 N, bonded to 6 Cu, with at least one of those over 0.6 Å above it", "height_over_those_Å": 0.24, "Bader_charge_e": -1.25, "Löwdin_charge_e": -1.29, "N–Cu": {"length_Å": 1.998, "range_Å": [1.89, 2.31], "ICOHP_eV": -2.23, "ICOBI": 0.27}}, {"atoms": "1 N, bonded to 4 Cu", "height_over_those_Å": 0.51, "Bader_charge_e": -1.2, "Löwdin_charge_e": -1.24, "N–Cu": {"length_Å": 1.876, "range_Å": [1.84, 1.91], "ICOHP_eV": -3.27, "ICOBI": 0.45}}], "lowest_and_highest_added_atom_over_the_starting_top_Å": [-2.82, 2.56], "mean_distance_to_the_nearest_like_added_atom_Å": {"N": 3.36}, "the_surface's_atoms": [{"atoms": "11 Cu, bonded to 1 N of the added atoms", "rise_Å": 0.04, "Bader_charge_e": [0.0, 0.21], "change_of_Löwdin_charge_e": 0.2, "back_bonds_an_atom": {"before": 11.7, "kept": 10.1, "broken": 1.6, "new": {"Cu": 0.2}}, "kept_back_bonds": {"to": "Cu", "length_Å": [2.516, 2.546], "ICOHP_eV": [-0.84, -0.75], "ICOBI": [0.102, 0.098]}}, {"atoms": "1 lifted Cu, bonded to 1 N of the added atoms", "rise_Å": 2.65, "Bader_charge_e": [0.02, 0.36], "change_of_Löwdin_charge_e": 0.29, "back_bonds_an_atom": {"before": 12.0, "kept": 5.0, "broken": 7.0, "new": {"Cu": 2.0}}, "kept_back_bonds": {"to": "Cu", "length_Å": [2.509, 2.657], "ICOHP_eV": [-0.79, -0.61], "ICOBI": [0.101, 0.092]}}, {"atoms": "14 Cu, bonded to 2 N of the added atoms", "rise_Å": 0.49, "Bader_charge_e": [0.0, 0.5], "change_of_Löwdin_charge_e": 0.43, "back_bonds_an_atom": {"before": 10.7, "kept": 6.9, "broken": 3.9, "new": {"Cu": 0.8}}, "kept_back_bonds": {"to": "Cu", "length_Å": [2.514, 2.676], "ICOHP_eV": [-0.84, -0.5], "ICOBI": [0.11, 0.067]}}, {"atoms": "6 lifted Cu, bonded to 2 N of the added atoms", "rise_Å": 3.02, "Bader_charge_e": [-0.01, 0.55], "change_of_Löwdin_charge_e": 0.47, "back_bonds_an_atom": {"before": 10.0, "kept": 4.0, "broken": 6.0, "new": {"Cu": 0.3}}, "kept_back_bonds": {"to": "Cu", "length_Å": [2.513, 2.615], "ICOHP_eV": [-0.86, -0.49], "ICOBI": [0.122, 0.079]}}, {"atoms": "3 Cu, bonded to 3 N of the added atoms", "rise_Å": 0.18, "Bader_charge_e": [0.01, 0.64], "change_of_Löwdin_charge_e": 0.58, "back_bonds_an_atom": {"before": 11.0, "kept": 5.7, "broken": 5.3, "new": {"Cu": 1.7}}, "kept_back_bonds": {"to": "Cu", "length_Å": [2.512, 2.625], "ICOHP_eV": [-0.83, -0.42], "ICOBI": [0.108, 0.057]}}], "broken_back_bonds_in_the_cell": 66}, "levels_eV": {"work_function_before_and_after": {"r²SCAN+rVV10": [4.95, 4.85], "RPBE": [4.66, 4.55], "rev-vdW-DF2": [5.06, 5.02]}, "its_change": {"r²SCAN+rVV10": -0.1, "RPBE": -0.11, "rev-vdW-DF2": -0.04}}, "other_structures": {"others_that_r²SCAN+rVV10_relaxed_to_within_0.01_to_0.2_eV_a_cell": 4}, "structure": {"about": "Relaxed in r²SCAN+rVV10, in Cartesian Å, and without its 24 deepest atoms.", "cell": [[8.721, 0.0, 0.0], [-4.36, 7.553, 0.0], [0.0, 0.0, 28.0]], "added": ["N 6.60 0.05 12.76", "N 1.46 1.20 12.43", "N -1.05 5.63 12.36", "N 4.73 3.15 11.96", "N 4.06 6.17 9.81", "N 0.68 3.63 9.76", "N 3.69 0.53 9.44", "N 6.31 2.15 9.22", "N -1.84 5.11 7.53", "N 1.02 6.47 7.50", "N 0.72 1.24 7.39", "N 3.54 3.68 7.37"], "others": ["Cu -2.10 7.13 12.76", "Cu -0.36 0.80 12.75", "Cu 5.69 1.63 12.56", "Cu 0.73 6.50 12.52", "Cu 3.10 2.21 12.37", "Cu 6.22 4.33 12.28", "Cu 2.92 6.91 11.16", "Cu -0.37 4.38 11.15", "Cu 1.05 2.29 10.98", "Cu 7.32 2.02 10.81", "Cu 4.27 4.56 10.77", "Cu -0.93 6.79 10.75", "Cu -3.45 7.40 10.72", "Cu 1.81 4.98 10.55", "Cu 4.53 1.91 10.42", "Cu 2.04 1.00 8.70", "Cu 2.16 3.55 8.60", "Cu -3.29 5.74 8.59", "Cu -0.69 4.00 8.53", "Cu 2.66 6.26 8.52", "Cu 5.48 0.65 8.35", "Cu 5.07 3.24 8.34", "Cu -0.89 6.58 8.29", "Cu 7.79 1.48 8.26", "Cu 0.06 5.05 6.22", "Cu 4.33 5.05 6.21", "Cu 4.31 7.50 6.20", "Cu 0.01 2.57 6.15", "Cu -2.16 3.76 6.14", "Cu 2.19 1.21 6.12", "Cu 4.36 2.47 6.09", "Cu 4.37 0.02 6.08", "Cu 6.53 1.29 6.07", "Cu 2.16 3.76 6.05", "Cu -2.23 6.30 6.05", "Cu 2.22 6.31 6.02"]}, "run_times": ["r²SCAN+rVV10 relaxation of the starting surface in our DFT code, with other functionals' single points (60 atoms): 831 s on 16 vCPUs (AMD EPYC).", "r²SCAN+rVV10 relaxations of a gas in our DFT code, with other functionals' single points, 5 runs (1 to 4 atoms): 29 to 352 s each on 8 vCPUs (AMD EPYC, Intel Xeon).", "relaxations with the treatment undone, on the learned potential PET-MAD-S (1.6): 27 s on 32 vCPUs (Intel Xeon).", "r²SCAN+rVV10 relaxations of the surfaces that products leave behind, in our DFT code, with other functionals' single points, 2 runs (59 to 71 atoms): 465 to 1,485 s each on 32 vCPUs (AMD EPYC, Intel Xeon).", "basin hopping on the learned potentials PET-MAD-XS and PET-MAD-S (1.6), 2 runs (72 atoms): 1,184 to 1,577 s each on 16 vCPUs (AMD EPYC).", "random changes to structures, with no calculation: 8 s on 4 vCPUs (Intel Xeon).", "relaxations with a learned potential, and not DFT, 4 runs (72 atoms): 1 to 43 s each on one shared H100.", "r²SCAN+rVV10 relaxations of a coverage's candidates in our DFT code, with other functionals' single points, 2 runs (72 atoms): 2,744 to 8,884 s each on 32 vCPUs (Intel Xeon)."]}